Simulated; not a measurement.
{"formula": "YPS", "space_group": "Pnma", "property": "point defect", "of": {"defect": "S vacancy", "site": ["S", "4c", 0.4867, 0.25, 0.6888]}, "method": {"name": "r²SCAN supercell at one k-point, searched from several starting structures in PBEsol, corrected for its size, and set against HSE06's band edges", "program": "VASP 6.6.1, with our DFT code for the band edges and the permittivity, and pydefect 0.10.1 for the correction", "known_error": "Seven anion vacancies' levels were 0.6 eV from measured ones on average; formation energies were 0.5 eV off for Schottky and Frenkel pairs, nearly all in halides, and a like calculation of neutral oxygen vacancies was 0.8 eV off."}, "caution": "Some of these results are doubtful; see the notes after them.", "structure": {"cell": {"a": 5.378, "b": 5.335, "c": 16.744}, "sites": [["Y", "4c", 0.0124, 0.25, 0.147], ["Y", "4c", 0.4855, 0.25, 0.8619], ["P", "8d", 0.2043, 0.5386, 0.9972], ["S", "4c", 0.0089, 0.25, 0.3162], ["S", "4c", 0.4867, 0.25, 0.6888]], "relaxed_in": "r²SCAN", "starting_structure": "a calculated one from the Materials Project"}, "values": {"host_band_gap_eV": 0.9, "stable_charges": [2, 1, 0], "further_charges_may_be_stable": true, "transition_levels": [{"charges": "+2/+1", "above_valence_band_eV": 0.76, "below_conduction_band_eV": 0.15}, {"charges": "+1/0", "above_valence_band_eV": null, "below_conduction_band_eV": null}], "formation_energy_with_fermi_level_at_valence_band_top_eV": {"+2": 0.61, "+1": 1.37, "0": null}, "formation_energy_with_fermi_level_in_mid_gap_eV": 1.51, "growth_for_these_energies": {"favours_the_defect": "most", "chemical_potentials_from_elements_at_0_K_eV": {"S": -1.67}, "in_equilibrium_with": ["solid YP from the Materials Project"]}, "opposite_growth": {"chemical_potentials_from_elements_at_0_K_eV": {"S": -1.21}, "in_equilibrium_with": ["elemental P", "solid Y₂S₃ (structure by analogy)"], "adds_to_formation_energy_eV": 0.46}, "unpaired_electrons": {"+2": 0, "+1": 1}}, "ground_state": {"method": "r²SCAN", "program": "our DFT code", "energy_above_hull_meV_per_atom": 0, "magnetic_order": "none"}, "notes_on_the_results": {"notes": ["Charges from +2 to −2 were calculated, in a supercell of 96 atoms whose images lie 10.8 Å apart. There, at one mean-value k-point, away from Γ, VASP relaxed eleven defect structures with PBEsol, and then, with r²SCAN, the best at each charge that the defect held. A relaxation stops, often at its first step in the second functional, once it is predicted to gain under 4 meV more in the first or 8 meV in the second, and that gain is counted. One that runs out of steps may have up to 50 meV left. The size correction (after Kumagai and Oba) uses a static permittivity of 15.5 to 19.5 by axis, from our DFT code's perturbation theory with r²SCAN. That functional gives this crystal a direct gap of only 0.55 eV, so the permittivity is a rough one, from a coarse k-mesh that avoids the points of high symmetry. Of two sites it is on the one that is lowest at a charge of 0, by 0.17 eV in PBEsol. Its other charges were started only there, and on another site its levels may differ.", "Aligned by the mean electrostatic potential, HSE06's valence-band top lies 0.25 eV below r²SCAN's, and its conduction-band bottom 0.13 eV above r²SCAN's, whose gap is 0.52 eV with the supercell's settings. Unless it is said below, a deep level stays put while those edges move, so its depth changes by that edge's shift.", "The level (+1/0) isn't given: a further electron may well be held like the one before it, but this method can't show how deeply. It isn't known whether the defect can turn negative.", "At a charge of +1, with one unpaired electron and 70% of the atoms' spin on four Y, its 5 nearest Y (at first 2.76 to 2.90 Å away) move about 0.1 Å outwards. At a charge of +2, its 5 nearest Y (at first 2.76 to 2.90 Å away) move about 0.15 Å outwards.", "These further numbers aren't settled. By r²SCAN's own states, at +2, +1, 0 and −1, (+1/0) lies 0.61 eV inside the conduction band. A carrier in a wide orbital is counted from its band edge there, and moves with it from r²SCAN to HSE06. The energy of so spread an electron depends on the cell. At its one k-point, the perfect crystal's lowest empty level lies 0.60 eV above the conduction-band bottom.", "These numbers aren't settled, and are only for information. With the Fermi level at the valence-band top, the formation energy came out at 2.25 eV or less at a charge of 0. A bound isn't a run's energy, but that of the next charge with a weakly bound carrier added.", "With the Fermi level at the valence-band top, the formation energy is 4.01 eV at a charge of −1. By these runs that charge is never stable, and in a larger cell the defect may not keep it.", "The remaining notes are on the crystal's structure and ground state.", "At its size, the gap in r²SCAN is typically 20 to 40% too narrow, by our tests, and can be under half the real one."]}, "run_times": {"this_property": ["Our DFT code, r²SCAN single point (24 atoms, 18 k-points): 8 s on 4 vCPUs (AMD EPYC 9R45).", "Our DFT code, HSE06 single point with band energies (24 atoms, 36 k-points, bands at 3 k-points): 4.9 min on 32 vCPUs (Intel Xeon).", "Our DFT code, r²SCAN single point with band energies (24 atoms, 36 k-points, bands at 4 k-points): 21 s on 4 vCPUs (Intel Xeon).", "Our DFT code, r²SCAN DFPT permittivity and Born charges with their ground state (24 atoms, 18 k-points): 3.3 min on 16 vCPUs (Intel Xeon).", "Our DFT code, r²SCAN DFPT Γ-point phonons with their ground state (24 atoms, 18 k-points): 28 min on 16 vCPUs (Intel Xeon).", "pydefect, finite-size charge corrections, 11 runs: 2 to 4 s each on 4 vCPUs, summing to 26 s.", "Its runs, timed or not, include those on the perfect crystal, and any on an element, but not those behind its hull of competing phases."]}}